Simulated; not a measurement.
{"material": "amorphous Zr₇₈Si₂₂", "family": "amorphous metals", "design": {"base": "Zr", "second": "Si", "second_percent": 22, "third": null, "third_percent": 0, "fourth": null, "fourth_percent": 0}, "nominal_atomic_percent": {"Si": 22.0, "Zr": 78.0}, "method": "One cell of this glass, which learned potentials quenched from the melt and DFT then relaxed. One cell's values scatter about the glass's. So fast a quench leaves more disorder than a real glass has, and the composition may really crystallise or unmix. VASP then calculated the cells in r²SCAN at one k-point, without spin. A cell counts as relaxed if no force is over 0.15 eV/Å. For the moduli, our DFT code relaxed the atoms of this cell further, to a tolerance of 0.01 eV/Å, in r²SCAN at one k-point, at VASP's volume and with spin treated as in VASP. Atoms moved by up to 0.83 Å, so the moduli are of a slightly different structure from the other values'. Our DFT code then relaxed the atoms again under each of six strains, at ±1%. A cell gives no moduli if an atom then moves by over 0.15 Å. One k-point is coarse for a metal, so a finer mesh could move the moduli either way. The moduli are Voigt's averages, an upper bound. Neighbours are counted within the mean of their solid-angle shells, and their means are over the atoms. The mean bond length is over all those pairs. The check against measurements used each kind of bond's median instead, and not this mean. The formation energy is from the elements' crystals and molecules, whose runs had their own cutoff and k-meshes, with no correction.", "check_against_measurements": {"summary": "Against measurements on amorphous metals, this method's mean error, and its root-mean-square error in a change, were: density 3% high and 9% (31 cases); Young's modulus 9% low and 17% (58 cases, and 2 with no value). Over amorphous materials of all sorts, they were 1% high and 2% for 50 bond lengths, and 1% high and 13% for 53 coordination numbers. No formation energy or thermal conductivity was compared. Magnetisations were compared almost only for alloys rich in Fe, Co and Ni. The spins start parallel, so a dilute alloy can keep a moment here and really be no ferromagnet, as Co₄₅Y₅₅ did, with 0.12 T. Moduli for which DFT relaxed the atoms under strain, as here, weren't compared with measurements. In those that were, a learned potential proposed how the atoms shift, which relaxes them less fully, and so gives stiffer values. So this record's method is probably further below measured moduli, on average, than that comparison shows.", "properties": {"density": {"bar": "missed, with an error in a change of 9%, against a bar of 5.5% and 80% for predicting no change", "least_change_taken_as_resolved": "10%"}, "Young's modulus": {"bar": "unchecked", "least_change_taken_as_resolved": "22%"}}}, "atoms_in_the_cell": {"Si": 22, "Zr": 78}, "density_g_per_cm3": 6.107, "youngs_modulus_gpa": 100.172, "mean_coordination": 12.08, "mean_bond_length_angstrom": 3.14, "formation_energy_ev_per_atom": -0.352, "bulk_modulus_gpa": 104.442, "shear_modulus_gpa": 37.373, "failures": [], "structure_from_the_learned_potential": {"cubic_cell_side_angstrom": 12.802, "positions_angstrom": {"Si": [[0.485, 4.81, 10.445], [3.856, 11.094, 7.425], [1.321, 10.126, 1.35], [8.285, 10.566, 8.233], [6.887, 1.373, 9.903], [10.415, 11.616, 11.668], [12.209, 12.304, 8.591], [11.616, 10.451, 5.242], [0.756, 10.375, 10.044], [11.836, 5.069, 5.849], [4.462, 10.988, 4.048], [2.094, 2.11, 7.427], [7.078, 6.867, 6.203], [1.964, 7.536, 7.469], [10.488, 7.592, 10.973], [6.443, 3.058, 8.205], [7.01, 5.408, 1.179], [3.963, 1.918, 2.828], [8.714, 1.39, 4.948], [11.363, 2.166, 2.028], [8.787, 8.849, 3.082], [0.47, 8.662, 4.761]], "Zr": [[7.156, 3.798, 5.802], [6.876, 8.21, 1.107], [7.698, 12.458, 12.003], [12.768, 0.114, 11.123], [3.389, 12.179, 1.931], [1.322, 7.574, 2.358], [3.232, 6.174, 9.724], [1.256, 11.088, 3.892], [2.171, 12.596, 8.979], [4.902, 6.218, 3.0], [8.688, 7.742, 8.783], [2.604, 4.348, 2.69], [7.955, 6.15, 11.463], [5.882, 0.951, 1.15], [3.223, 9.072, 5.501], [8.791, 11.402, 4.244], [4.604, 0.72, 11.232], [6.561, 11.016, 2.261], [11.032, 5.55, 8.867], [2.368, 11.357, 11.954], [0.741, 3.126, 5.223], [11.2, 0.229, 3.984], [8.762, 1.131, 2.189], [8.543, 9.603, 11.266], [0.264, 0.38, 6.212], [8.775, 3.49, 9.283], [5.876, 8.854, 7.615], [10.569, 4.576, 11.471], [6.606, 3.349, 2.962], [1.036, 4.873, 7.771], [2.37, 2.79, 10.213], [9.584, 0.258, 9.566], [4.736, 1.068, 7.864], [3.95, 3.252, 5.17], [12.074, 9.566, 12.295], [2.249, 5.193, 12.589], [9.45, 10.899, 1.256], [8.007, 6.225, 3.669], [5.259, 10.5, 12.356], [6.212, 8.739, 4.359], [1.497, 6.103, 5.009], [4.363, 6.401, 6.243], [10.257, 1.54, 12.308], [3.2, 9.338, 9.324], [5.284, 3.749, 10.556], [9.622, 4.327, 1.401], [12.312, 2.341, 9.188], [11.553, 9.632, 2.651], [6.28, 11.218, 6.158], [6.432, 5.753, 8.61], [7.685, 0.75, 7.352], [3.086, 0.135, 5.433], [10.516, 2.57, 6.815], [2.323, 8.344, 12.156], [10.193, 12.042, 6.802], [3.951, 9.16, 2.013], [2.496, 1.644, 0.346], [1.17, 1.482, 3.055], [3.988, 4.037, 7.879], [11.095, 6.868, 3.881], [0.835, 10.24, 7.231], [4.85, 6.55, 12.531], [0.05, 2.998, 12.623], [9.851, 7.492, 0.928], [5.929, 8.237, 10.454], [0.367, 7.632, 9.735], [11.853, 7.661, 6.875], [9.354, 5.627, 6.533], [12.634, 4.672, 2.532], [12.473, 6.511, 12.704], [6.003, 0.692, 4.315], [12.444, 12.404, 1.142], [10.095, 3.654, 4.121], [7.572, 2.977, 12.32], [10.907, 9.956, 9.277], [5.901, 11.462, 9.452], [4.735, 3.727, 0.666], [9.041, 8.906, 5.915]]}}, "structure_relaxed_by_dft": {"cubic_cell_side_angstrom": 12.811, "positions_angstrom": {"Si": [[0.464, 4.917, 10.681], [3.795, 10.87, 7.48], [1.244, 10.107, 1.435], [8.472, 10.862, 8.318], [6.858, 1.279, 9.906], [10.423, 11.672, 11.716], [12.361, 12.251, 8.652], [11.768, 10.593, 5.393], [0.664, 10.534, 10.121], [11.829, 5.091, 5.836], [4.578, 10.986, 4.15], [2.129, 2.215, 7.581], [7.145, 7.578, 6.374], [1.977, 7.349, 7.736], [10.474, 7.777, 10.915], [5.97, 3.512, 7.487], [7.157, 5.478, 1.006], [4.097, 1.902, 2.814], [9.033, 1.147, 5.084], [11.417, 2.111, 2.054], [8.803, 8.861, 3.069], [0.386, 8.617, 4.825]], "Zr": [[7.662, 3.418, 5.509], [6.84, 8.322, 1.043], [7.654, 12.37, 11.983], [12.737, 0.305, 11.191], [3.421, 12.188, 2.046], [1.17, 7.542, 2.431], [3.136, 6.143, 9.98], [1.305, 11.06, 3.986], [2.235, 12.619, 9.047], [4.748, 6.31, 2.405], [8.531, 8.136, 8.68], [2.815, 4.25, 2.966], [8.213, 6.126, 11.214], [5.984, 1.026, 1.088], [3.187, 8.941, 5.268], [8.661, 11.348, 4.384], [4.587, 0.745, 11.261], [6.531, 11.129, 2.117], [10.733, 5.737, 9.024], [2.251, 11.472, 12.117], [0.901, 3.219, 5.319], [11.288, 0.077, 3.912], [8.737, 1.137, 2.383], [8.544, 9.647, 11.406], [0.344, 0.356, 6.251], [8.398, 3.412, 8.96], [4.679, 8.034, 7.536], [10.586, 4.0, 11.127], [6.419, 3.514, 2.851], [0.687, 4.88, 8.008], [2.35, 2.837, 10.339], [9.554, 0.398, 9.648], [4.668, 1.204, 8.084], [4.242, 2.841, 5.362], [12.084, 9.578, 12.379], [2.225, 5.424, 0.107], [9.46, 10.934, 1.315], [8.01, 6.219, 3.613], [5.089, 10.569, 12.313], [6.217, 8.692, 4.134], [1.642, 6.125, 5.202], [5.423, 5.665, 5.401], [10.096, 1.466, 12.469], [3.159, 9.494, 9.81], [5.259, 3.737, 10.15], [9.736, 4.316, 1.323], [12.399, 2.172, 9.041], [11.52, 9.656, 2.777], [6.357, 10.6, 6.436], [6.523, 5.904, 8.543], [7.473, 0.708, 7.244], [3.161, 0.007, 5.638], [10.523, 2.758, 6.908], [2.55, 8.358, 12.371], [10.327, 12.308, 6.918], [3.917, 9.225, 2.098], [2.428, 1.648, 0.477], [1.249, 1.466, 3.253], [3.567, 4.823, 7.558], [11.116, 6.727, 3.76], [1.016, 10.106, 7.343], [5.164, 6.506, 12.157], [0.002, 3.106, 12.737], [9.7, 7.542, 0.85], [5.94, 8.407, 10.26], [0.342, 7.712, 9.932], [11.86, 7.621, 7.005], [9.261, 5.79, 6.409], [0.003, 4.596, 2.604], [12.146, 6.359, 0.01], [6.16, 0.563, 4.297], [12.443, 12.397, 1.191], [10.335, 3.514, 4.129], [7.509, 3.034, 12.106], [10.934, 10.025, 9.291], [5.912, 11.412, 9.398], [4.636, 3.721, 0.354], [9.396, 9.006, 5.821]]}}, "run_times": ["melt and quench on the learned potential PET-MAD-S 1.6, 6 runs (100 atoms): 4,523 to 4,773 s each on 4 vCPUs (Intel Xeon).", "tight r²SCAN relaxation in our DFT code, 6 runs (100 atoms): 21 to 57 s each on 16 vCPUs (AMD EPYC).", "r²SCAN relaxations in our DFT code at a strain of each sign, 29 runs (100 atoms): 41 to 96 s each on 16 vCPUs (AMD EPYC, Intel Xeon)."]}